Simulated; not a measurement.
{"formula": "TiSn3O8", "space_group": "Immm", "property": "band gap under pressure", "method": {"name": "r²SCAN, from cells of slightly less and more volume with the shape and atoms relaxed, at 0 K", "program": "dft", "known_error": "In our tests of r²SCAN on nine mostly stiff crystals without moments, the gap's dE/d ln V was on average 1.0 eV from the measured one and its dE/dP 7 meV per GPa, though a soft crystal's error per GPa can be many times that."}, "notes": ["The slopes leave out spin–orbit coupling, which can change them.", "The remaining notes are on the crystal's structure and ground state.", "The gap in r²SCAN is typically 20 to 30% too narrow, by our tests."], "caution": "Some of these results are doubtful; see the notes after them.", "values": {"gap_slope_with_pressure_meV_per_GPa": 20.1, "gap_slope_with_log_volume_eV": -4.22, "least_direct_gap_slope_with_log_volume_eV": null, "hydrostatic_bulk_modulus_GPa": 210}, "structure": {"cell": {"a": 6.291, "b": 6.669, "c": 6.681}, "sites": [["Ti", "2a", 0, 0, 0], ["Sn", "2b", 0, 0.5, 0.5], ["Sn", "4f", 0.2492, 0.5, 0], ["O", "4g", 0, 0.2997, 0], ["O", "4h", 0, 0.1964, 0.5], ["O", "8m", 0.2392, 0, 0.1906]], "relaxed_in": "r²SCAN", "starting_structure": "an ordered model of a disordered alloy, made by putting other elements into a structure from the Materials Project or the Crystallography Open Database and relaxing it with the learned potential PET-OMat"}, "ground_state": {"method": "r²SCAN", "program": "dft", "energy_above_hull_meV_per_atom": 28, "band_gap_eV": 2.47, "band_gap_with_spin_orbit_eV": 2.47, "magnetic_order": "none"}, "notes_on_the_results": {"notes": ["With 2% less and more volume (steps of 0.02 in ln V), and the shape and atoms relaxed, the pressure changes by +4.42 and −3.98 GPa, which is a bulk modulus of 210 GPa. Each 1% of volume changes a by 0.19%, b by 0.40% and c by 0.41%.", "The r²SCAN gap changes by +86 meV when squeezed and by −83 meV when stretched, so dE/d ln V is −4.22 eV and dE/dP is 20.1 meV per GPa.", "The least direct gap changes by +105 meV when squeezed and by −119 meV when stretched. Those make no single slope. The squeezed side alone gives a dE/d ln V of −5.23 eV and the stretched side −5.94, and neither counts as a result."]}, "run_times": {"this_property": ["r²SCAN relaxation in a fixed cell, 6 runs (12 atoms, 256 k-points): from 5 s (1 step) to 10 s (4 steps) on 16 vCPUs (AMD EPYC), summing to 42 s.", "r²SCAN single point with band energies, 3 runs (12 atoms, 4×4×4 k-mesh, bands at 55 k-points): 10 s each on 4 vCPUs (AMD EPYC), summing to 30 s.", "Together these used 13 vCPU-minutes."]}}